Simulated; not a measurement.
{"formula": "Sr3Ga9Al2", "space_group": "Immm", "property": "electric field gradients and quadrupole couplings", "method": {"name": "r²SCAN", "program": "dft", "known_error": "In our tests on 74 crystals, 83 quadrupole couplings of various elements lay typically 10% from the measured ones, and within 25% four times in five, though small ones can be far off."}, "notes": ["The gradients are for atoms at rest. Vzz is the tensor's principal value of largest size. A coupling is the size of eQVzz/h, for the isotope's tabulated quadrupole moment Q (Stone, IAEA, INDC(NDS)-0833, 2021). A site's number counts its element's sites in the structure's order."], "caution": "Some of these results are doubtful; see the notes after them.", "values": {"sites": {"Sr1": {"Vzz_1e21_V_per_m2": 1.14, "asymmetry": 0.48, "isotope": "87Sr", "quadrupole_coupling_size_MHz": 8.4, "highest_NQR_line_MHz": 1.37}, "Sr2": {"Vzz_1e21_V_per_m2": 1.99, "asymmetry": 0.59, "isotope": "87Sr", "quadrupole_coupling_size_MHz": 14.7, "highest_NQR_line_MHz": 2.38}, "Ga1": {"Vzz_1e21_V_per_m2": 3.35, "asymmetry": 0.35, "isotope": "69Ga", "quadrupole_coupling_size_MHz": 13.9, "highest_NQR_line_MHz": 7.06}, "Ga2": {"Vzz_1e21_V_per_m2": 4.05, "asymmetry": 0.74, "isotope": "69Ga", "quadrupole_coupling_size_MHz": 16.8, "highest_NQR_line_MHz": 9.12}, "Ga3": {"Vzz_1e21_V_per_m2": 1.54, "asymmetry": 0.4, "isotope": "69Ga", "quadrupole_coupling_size_MHz": 6.35, "highest_NQR_line_MHz": 3.26}, "Al": {"Vzz_1e21_V_per_m2": -1.21, "asymmetry": 0.92, "Vzz_axis": "along b", "isotope": "27Al", "quadrupole_coupling_size_MHz": 4.29, "highest_NQR_line_MHz": 1.15}}}, "structure": {"cell": {"a": 4.368, "b": 10.231, "c": 13.174}, "sites": [["Sr", "2a", 0, 0, 0], ["Sr", "4i", 0, 0, 0.3143], ["Ga", "2d", 0.5, 0, 0.5], ["Ga", "8l", 0, 0.2725, 0.1452], ["Ga", "8l", 0, 0.3707, 0.3373], ["Al", "4h", 0, 0.217, 0.5]], "relaxed_in": "r²SCAN", "starting_structure": "a calculated one from the Alexandria database"}, "ground_state": {"method": "r²SCAN", "program": "dft", "energy_above_hull_meV_per_atom": 100, "magnetic_order": "none"}, "notes_on_the_results": {"notes": ["By Löwdin's projections, Al's p orbital along the axis of Vzz holds 0.71 electrons, and the two across it 0.60 each on average. These counts move charge from anions to cations, so they compare only between sites with like neighbours, and to about 0.03 electron. In our tests an imbalance of under 0.2 electron followed the gradient poorly.", "At Sr1, Sr2, Ga1, Ga2 and Ga3, a coarser mesh of k-points may change the gradient by up to a quarter, or by 0.04 × 10²¹ V/m² where it is small.", "Where the asymmetry is near 1, Vzz's sign and axis say little."]}, "run_times": {"this_property": ["r²SCAN single point with electric field gradients, 2 runs (14 atoms): 12 s (288 k-points) and 26 s (675 k-points) on 16 vCPUs (Intel Xeon).", "r²SCAN single point (14 atoms, 288 k-points): 13 s on 16 vCPUs (AMD EPYC).", "Together these used 14 vCPU-minutes."]}}